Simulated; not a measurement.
{"formula": "Li2Ti2(PO4)3", "space_group": "Pbcn", "property": "magnetic ground state among collinear orders", "method": {"name": "r²SCAN+U (U = 1.4 eV on Ti)", "program": "dft", "known_error": "On oxides and halides with a U in our tests, it told rightly whether a magnet has a net moment or is an antiferromagnet in 158 of 184, missed measured ordered moments by 0.3 μB on average, and gave an order to 10 of 11 that really have none. Its competing phases and elements may have used any of our builds. Put on one zero, their energies agreed within 0.13 meV per atom in nine of ten, but about one magnetic run in fifty ended in another state."}, "notes": ["The moments are spins alone, and a site's is that within a sphere whose radius is about 0.4 of its atom's shortest bond.", "A U can give moments to a compound with one d electron that really has none, as it does the metal SrVO₃, and VO₂, whose ions really pair."], "caution": "Some of these results are doubtful; see the notes after them.", "values": {"magnetic_order": "ferromagnetic", "kind_of_order_is_decided_in_this_method": false, "net_moment_μB_per_formula_unit": 1.0, "magnetisation_T": 0.052, "site_moments_μB": {"Ti": 0.38}, "list_of_orders": [{"order": "parallel spins", "energy_meV_per_magnetic_atom": 0}, {"order": "spins opposed in none of the Ti–Ti pairs at 4.57 Å, none at 5.09 Å, none at 5.18 Å and half at 5.44 Å", "energy_meV_per_magnetic_atom": 0.3}, {"order": "spins opposed in none of the Ti–Ti pairs at 4.57 Å, none at 5.09 Å, all at 5.18 Å and half at 5.44 Å", "energy_meV_per_magnetic_atom": 0.4}, {"order": "spins opposed in none of the Ti–Ti pairs at 4.57 Å, all at 5.09 Å, all at 5.18 Å and all at 5.44 Å", "energy_meV_per_magnetic_atom": 0.5}, {"order": "spins opposed in all of the Ti–Ti pairs at 4.57 Å, none at 5.09 Å, none at 5.18 Å and none at 5.44 Å", "energy_meV_per_magnetic_atom": 43}]}, "structure": {"cell": {"a": 12.077, "b": 8.62, "c": 8.664}, "sites": [["Li", "8d", 0.1834, 0.2154, 0.2234], ["Ti", "8d", 0.1124, 0.2533, 0.5378], ["P", "4c", 0, 0.4593, 0.25], ["P", "8d", 0.1465, 0.1048, 0.896], ["O", "8d", 0.0295, 0.1543, 0.9412], ["O", "8d", 0.0658, 0.4423, 0.6364], ["O", "8d", 0.0826, 0.3528, 0.3341], ["O", "8d", 0.1568, 0.0725, 0.3945], ["O", "8d", 0.1758, 0.1665, 0.7339], ["O", "8d", 0.2269, 0.1732, 0.0158]], "relaxed_in": "r²SCAN+U (U = 1.4 eV on Ti)", "starting_structure": "a measured one from the Crystallography Open Database"}, "ground_state": {"method": "r²SCAN+U", "program": "dft", "energy_above_hull_meV_per_atom": 0}, "notes_on_the_results": {"notes": ["By their coarse meshes of k-points, the list's energies can be several meV off.", "The magnetic order is undecided, since the lowest states are too close to rank with confidence. One of them has opposed spins and no net moment, and the values are for another.", "This is the lowest state found from 34 collinear starts. The list's distances and energies, per Ti, are from rougher runs with fewer k-points, on the structure relaxed from parallel spins. The list leaves out further states, from +0.5 up.", "The electrons with a U may settle in several states, and this is the lowest that a search found in this cell."]}}